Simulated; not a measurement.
{"formula": "Cu2ZnGeSe4", "space_group": "I-42m", "property": "core-level shift in X-ray photoemission", "of": {"line": "Ge 3d", "reference": "germanium, in space group 227"}, "method": {"name": "r²SCAN without spin–orbit coupling, with a core electron taken out of one atom in a supercell of 64 atoms, and the valence electrons relaxed (ΔSCF). Our own script subtracts the reference crystal's result", "program": "VASP 6.6.1, with our DFT code and pydefect 0.10.1 for a charged supercell's images", "known_error": "In our tests on 31 lines of mostly covalent crystals with a gap and no oxygen or halogen, it missed the measured shifts by 0.3 eV on average, usually too high, and by about 0.9 in diamond, AlN and ZnS, while in ionic oxides most shifts were about 1 eV too high."}, "notes": ["Counted from the valence band's top, as the known error's measurements of such crystals are too, a shift tells as much of that top as of the atom's charge. Counted from the Fermi level, as most spectra are, the line would lie higher by up to that top's real distance from the conduction band. The top is r²SCAN's, whose error differs between kinds of state, so a small shift between two crystals with unlike tops may be the functional's.", "The reference is counted from its valence band's top, so the shift is higher than it would be from its Fermi level, by up to its gap. The reference's hole is corrected for its periodic images, and that is subtracted with it.", "A positive shift is a higher binding energy than the reference's. The initial-state part is from the level's depth in the ground state, and the screening part is positive where the hole is screened less well than in the reference. Satellites, vibrations and surfaces are left out.", "The level's depth is from the crystal's own cell, and the screening part from two runs of the supercell with the same settings, with the hole and without. There the hole's atom is a species of its own, and the others may have softer PAW files.", "The reference was calculated at its measured structure.", "The remaining notes are on the crystal's structure and ground state.", "Another structure of this formula, one from our own calculations in space group I-4, lies 5 meV per atom below the crystal.", "r²SCAN puts Cu's and Ag's filled d levels too high, so such a compound's gap is typically 0.6 to 1.1 eV too narrow, and can close."], "caution": "Some of these results are doubtful; see the notes after them.", "values": {"binding_energy_from_the_valence_band_top_eV": 30.36, "binding_energy_shift_eV": 1.0, "initial_state_part_eV": 1.23, "screening_part_eV": -0.22, "counted_from": "the valence band's top", "reference_counted_from": "the valence band's top"}, "structure": {"cell": {"a": 5.58, "c": 11.187}, "sites": [["Cu", "4d", 0, 0.5, 0.25], ["Zn", "2a", 0, 0, 0], ["Ge", "2b", 0, 0, 0.5], ["Se", "8i", 0.2451, 0.2451, 0.3709]], "relaxed_in": "r²SCAN", "starting_structure": "a calculated one from the Materials Project"}, "ground_state": {"method": "r²SCAN", "program": "our DFT code", "energy_above_hull_meV_per_atom": 8, "magnetic_order": "none"}, "notes_on_the_results": {"notes": ["The permittivity couldn't be calculated, so the supercell is left charged, with no correction for that. The energies may be too low by 0.1 to 0.3 eV."]}, "run_times": {"this_property": ["Our DFT code, r²SCAN DFPT permittivity and Born charges with their ground state (2 atoms, 9×9×9 k-mesh, 9×9×9 k-mesh for the density and further k-points of its own for the field's response): 6 s on 4 vCPUs (AMD EPYC).", "pydefect, image-charge correction: 3 s on 4 vCPUs (AMD EPYC).", "Its runs, timed or not, include those on its reference."]}}